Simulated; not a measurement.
{"formula": "C13H12N4O7", "space_group": "P-1", "property": "orbital make-up of the electronic states", "method": {"name": "r²SCAN+rVV10, with Löwdin's projections of the states", "program": "our DFT code", "known_error": "In our tests on 61 crystals, our DFT code and VASP agreed within 0.05 eV on a centre and 1 point on a share nine times in ten, but another choice of orbitals often changes a share by 10 to 60% of itself, and typically moves a centre by 0.1 eV, or by 0.3 for an early metal's d and 0.7 for a metal's p."}, "notes": ["Our DFT code projects the states on free atoms' orbitals, made orthogonal by Löwdin's method, and our own script averages over energy, so counts and shares are approximate.", "A shell's centre is the mean energy of the middle 80% of its filled states, over all its element's atoms, and its marks are the means around their 10% and 90% points. Its count includes its share of the bonds, so a formally empty shell has one too.", "Energies are from the valence-band top, and states are counted down to −12 eV. A shell may have gaps between its marks, so its centre is a mean and needn't be a level. Weight in a distant band can pull a mark far out, and the centre too.", "The shares of the highest filled and the lowest empty state are means over any states that are degenerate with them. Those within 0.3 eV can differ, since a flatter band nearby can outweigh that state.", "The rest of the states lies in shells that aren't named, such as most elements' outer s, or in no orbital, as between the atoms.", "The remaining notes are on the crystal's structure and ground state.", "In a crystal of molecules, the gap in r²SCAN+rVV10 was typically 35 to 45% narrower than by G₀W₀ in our tests."], "caution": "Some of these results are doubtful; see the notes after them.", "values": {"filled_shells": {"C 2p": {"electrons_per_atom": 2.6, "centre_eV": -5.22, "lower_mark_eV": -9.6, "upper_mark_eV": -1.4}, "H 1s": {"electrons_per_atom": 0.6, "centre_eV": -6.22, "lower_mark_eV": -10.3, "upper_mark_eV": -3.4}, "O 2p": {"electrons_per_atom": 4.5, "centre_eV": -3.81, "lower_mark_eV": -8.6, "upper_mark_eV": -1.2}, "N 2p": {"electrons_per_atom": 2.8, "centre_eV": -6.71, "lower_mark_eV": -9.6, "upper_mark_eV": -1.6}}, "shares_within_0.3_eV_of_the_valence_band_top_percent": {"C 2p": 54, "N 2p": 31, "O 2p": 10, "H 1s": 3, "the rest": 1}, "shares_within_0.3_eV_of_the_conduction_band_bottom_percent": {"O 2p": 42, "C 2p": 28, "N 2p": 26, "the rest": 3}, "shares_of_the_highest_filled_state_percent": {"C 2p": 53, "N 2p": 35, "O 2p": 7, "H 1s": 3, "the rest": 1}, "shares_of_the_lowest_empty_state_percent": {"O 2p": 39, "C 2p": 34, "N 2p": 23, "the rest": 3}}, "structure": {"cell": {"a": 5.727, "b": 7.978, "c": 15.172, "alpha": 86.52, "beta": 85.6, "gamma": 79.99}, "sites": [["C", "2i", 0.0255, 0.242, 0.4205], ["C", "2i", 0.0362, 0.3272, 0.9221], ["C", "2i", 0.0688, 0.2851, 0.5105], ["C", "2i", 0.0648, 0.8434, 0.7478], ["C", "2i", 0.1174, 0.2461, 0.2608], ["C", "2i", 0.1416, 0.7593, 0.1031], ["C", "2i", 0.1564, 0.771, 0.1922], ["C", "2i", 0.1705, 0.2965, 0.3456], ["C", "2i", 0.1527, 0.8493, 0.5889], ["C", "2i", 0.1726, 0.3727, 0.7704], ["C", "2i", 0.1897, 0.3931, 0.8612], ["C", "2i", 0.1975, 0.8902, 0.6733], ["C", "2i", 0.3054, 0.8322, 0.0355], ["H", "2i", 0.0227, 0.7184, 0.3191], ["H", "2i", 0.0546, 0.3392, 0.9919], ["H", "2i", 0.1027, 0.8764, 0.8126], ["H", "2i", 0.2057, 0.9275, -0.0086], ["H", "2i", 0.258, 0.8871, 0.5311], ["H", "2i", 0.2875, 0.8317, 0.22], ["H", "2i", 0.3051, 0.4042, 0.6421], ["H", "2i", 0.3273, 0.4578, 0.8807], ["H", "2i", 0.3112, 0.3927, 0.4517], ["H", "2i", 0.4062, 0.7341, -0.0062], ["H", "2i", 0.431, 0.894, 0.0667], ["H", "2i", 0.4454, 0.4938, 0.7198], ["O", "2i", 0.0493, 0.7576, 0.4237], ["O", "2i", 0.2196, 0.2168, 0.1127], ["O", "2i", 0.2412, 0.3735, 0.5166], ["O", "2i", 0.3334, 0.3809, 0.357], ["O", "2i", 0.4012, 0.3791, 0.182], ["O", "2i", 0.4297, 1.0093, 0.7603], ["O", "2i", 0.5061, 0.965, 0.3823], ["N", "2i", -0.0045, 0.2947, 0.7479], ["N", "2i", 0.2542, 0.2835, 0.1805], ["N", "2i", 0.3206, 0.4246, 0.7065], ["N", "2i", 0.3852, 0.984, 0.6841]], "relaxed_in": "r²SCAN+rVV10", "starting_structure": "a measured one from the Crystallography Open Database"}, "ground_state": {"method": "r²SCAN+rVV10", "program": "our DFT code", "energy_above_hull_meV_per_atom": 355, "magnetic_order": "none"}, "notes_on_the_results": {"notes": ["What a shell has below the lowest energy that is counted, as in the 2s bands of N, O and F, is left out, so its count can be short. That limit may run through a band here, so the marks and centres of H 1s may depend on it."]}, "run_times": {"this_property": ["Our DFT code, r²SCAN+rVV10 single point with density of states (72 atoms, 60 k-points, 280-point k-mesh for the density of states): 2.8 min on 16 vCPUs (AMD EPYC)."]}}